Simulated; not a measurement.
{"formula": "SrNiIn4", "space_group": "Cmcm", "property": "shifts of the vibrations at Γ with pressure", "method": {"name": "harmonic modes at Γ, from force constants by perturbation theory in r²SCAN, in cells with 2% less and more volume, with the shape and atoms relaxed", "program": "The DFT code, with our own scripts for the modes and their slopes", "known_error": "In our only test on a metal, Sb, the slope was nearly twice the measured one, while in 14 insulators without moments, half of 62 measured slopes, all under 10 cm⁻¹ per GPa, were met within 0.4."}, "notes": ["A Grüneisen parameter is −d ln ν/d ln V, and a slope is that times the frequency over the bulk modulus, both at zero pressure and 0 K.", "In our tests, two codes' Grüneisen parameters differed by up to 0.15 for lines above 170 cm⁻¹, and mostly by up to 0.4 for those from 90 to 150, and none under 90 was compared. For a line near 90 cm⁻¹ that pressure softens fast, they were −5.9 and −4.4.", "In our tests on 20 non-magnetic metals in r²SCAN, 1.5 times the k-points along each axis changed the highest line's Grüneisen parameter by 3% or less in 18, and by 10 and 14% in the other two.", "The k-points can move a metal's low modes far: in our tests a denser mesh raised one by half in one metal, and made a large imaginary one real in another."], "caution": "Some of these results are doubtful; see the notes after them.", "values": {"highest_mode_slope_cm-1_per_GPa": 5.7, "highest_mode_gruneisen_parameter": 1.58, "least_gruneisen_parameter_of_modes_from_50_cm-1": 1.3, "modes": [{"frequency_cm-1": 52, "symmetry": "B1u", "allowed_in": "infrared", "gruneisen_parameter": 2.2, "slope_cm-1_per_GPa": 2.0, "kinetic_energy_and_motion": "In 91%"}, {"frequency_cm-1": 59, "symmetry": "B1u", "allowed_in": "infrared", "gruneisen_parameter": 2.1, "slope_cm-1_per_GPa": 2.2, "kinetic_energy_and_motion": "In 86%"}, {"frequency_cm-1": 59, "symmetry": "B2u", "allowed_in": "infrared", "gruneisen_parameter": 3.0, "slope_cm-1_per_GPa": 3.2, "kinetic_energy_and_motion": "In 96%"}, {"frequency_cm-1": 63, "symmetry": "B3u", "allowed_in": "infrared", "gruneisen_parameter": 1.6, "slope_cm-1_per_GPa": 1.8, "kinetic_energy_and_motion": "In 85%"}, {"frequency_cm-1": 64, "symmetry": "B3g", "allowed_in": "Raman", "gruneisen_parameter": 1.9, "slope_cm-1_per_GPa": 2.2, "kinetic_energy_and_motion": "In 75%, Sr 24%"}, {"frequency_cm-1": 71, "symmetry": "B1u", "allowed_in": "infrared", "gruneisen_parameter": 1.6, "slope_cm-1_per_GPa": 2.1, "kinetic_energy_and_motion": "In 100%"}, {"frequency_cm-1": 75, "symmetry": "B1g", "allowed_in": "Raman", "gruneisen_parameter": 1.6, "slope_cm-1_per_GPa": 2.1, "kinetic_energy_and_motion": "In 82%"}, {"frequency_cm-1": 78, "symmetry": "Au", "allowed_in": "neither Raman nor infrared", "gruneisen_parameter": 2.1, "slope_cm-1_per_GPa": 3.0, "kinetic_energy_and_motion": "In 100%"}, {"frequency_cm-1": 83, "symmetry": "B3g", "allowed_in": "Raman", "gruneisen_parameter": 1.6, "slope_cm-1_per_GPa": 2.4, "kinetic_energy_and_motion": "In 94%"}, {"frequency_cm-1": 85, "symmetry": "Ag", "allowed_in": "Raman", "gruneisen_parameter": 1.6, "slope_cm-1_per_GPa": 2.4, "kinetic_energy_and_motion": "In 57%, Sr 27%, Ni 15%"}, {"frequency_cm-1": 88, "symmetry": "Au", "allowed_in": "neither Raman nor infrared", "gruneisen_parameter": 2.0, "slope_cm-1_per_GPa": 3.1, "kinetic_energy_and_motion": "In 100%"}, {"frequency_cm-1": 90, "symmetry": "B2u", "allowed_in": "infrared", "gruneisen_parameter": 3.1, "slope_cm-1_per_GPa": 5.0, "kinetic_energy_and_motion": "In 99%"}, {"frequency_cm-1": 91, "symmetry": "B1u", "allowed_in": "infrared", "gruneisen_parameter": 2.6, "slope_cm-1_per_GPa": 4.3, "kinetic_energy_and_motion": "In 85%"}, {"frequency_cm-1": 93, "symmetry": "B1g", "allowed_in": "Raman", "gruneisen_parameter": 1.5, "slope_cm-1_per_GPa": 2.5, "kinetic_energy_and_motion": "In 66%, Sr 22%"}, {"frequency_cm-1": 99, "symmetry": "B3u", "allowed_in": "infrared", "gruneisen_parameter": 2.6, "slope_cm-1_per_GPa": 4.5, "kinetic_energy_and_motion": "In 85%"}, {"frequency_cm-1": 101, "symmetry": "B3g", "allowed_in": "Raman", "gruneisen_parameter": 1.4, "slope_cm-1_per_GPa": 2.5, "kinetic_energy_and_motion": "In 85%"}, {"frequency_cm-1": 106, "symmetry": "B2u", "allowed_in": "infrared", "gruneisen_parameter": 1.7, "slope_cm-1_per_GPa": 3.3, "kinetic_energy_and_motion": "In 88%"}, {"frequency_cm-1": 110, "symmetry": "Ag", "allowed_in": "Raman", "gruneisen_parameter": 1.6, "slope_cm-1_per_GPa": 3.0, "kinetic_energy_and_motion": "In 89%"}, {"frequency_cm-1": 121, "symmetry": "B1g", "allowed_in": "Raman", "gruneisen_parameter": 1.8, "slope_cm-1_per_GPa": 4.0, "kinetic_energy_and_motion": "Sr 60%, Ni 32%"}, {"frequency_cm-1": 122, "symmetry": "B2g", "allowed_in": "Raman", "gruneisen_parameter": 1.3, "slope_cm-1_per_GPa": 2.8, "kinetic_energy_and_motion": "In 100%"}, {"frequency_cm-1": 123, "symmetry": "B2u", "allowed_in": "infrared", "gruneisen_parameter": 1.9, "slope_cm-1_per_GPa": 4.1, "kinetic_energy_and_motion": "Sr 68%, In 29%"}, {"frequency_cm-1": 126, "symmetry": "B3u", "allowed_in": "infrared", "gruneisen_parameter": 2.1, "slope_cm-1_per_GPa": 4.7, "kinetic_energy_and_motion": "Sr 65%, In 20%"}, {"frequency_cm-1": 126, "symmetry": "B3g", "allowed_in": "Raman", "gruneisen_parameter": 1.8, "slope_cm-1_per_GPa": 4.1, "kinetic_energy_and_motion": "Sr 68%, In 32%"}, {"frequency_cm-1": 127, "symmetry": "Ag", "allowed_in": "Raman", "gruneisen_parameter": 1.8, "slope_cm-1_per_GPa": 4.0, "kinetic_energy_and_motion": "Sr 56%, In 34%"}, {"frequency_cm-1": 131, "symmetry": "B1u", "allowed_in": "infrared", "gruneisen_parameter": 1.9, "slope_cm-1_per_GPa": 4.3, "kinetic_energy_and_motion": "Sr 61%, In 37%"}, {"frequency_cm-1": 154, "symmetry": "Ag", "allowed_in": "Raman", "gruneisen_parameter": 1.5, "slope_cm-1_per_GPa": 4.0, "kinetic_energy_and_motion": "In 83%"}, {"frequency_cm-1": 155, "symmetry": "B3u", "allowed_in": "infrared", "gruneisen_parameter": 2.0, "slope_cm-1_per_GPa": 5.5, "kinetic_energy_and_motion": "Ni 62%, In 34%"}, {"frequency_cm-1": 168, "symmetry": "B1g", "allowed_in": "Raman", "gruneisen_parameter": 1.9, "slope_cm-1_per_GPa": 5.8, "kinetic_energy_and_motion": "Ni 49%, In 44%"}, {"frequency_cm-1": 169, "symmetry": "B2u", "allowed_in": "infrared", "gruneisen_parameter": 1.5, "slope_cm-1_per_GPa": 4.6, "kinetic_energy_and_motion": "In 87%"}, {"frequency_cm-1": 180, "symmetry": "B1u", "allowed_in": "infrared", "gruneisen_parameter": 1.97, "slope_cm-1_per_GPa": 6.3, "kinetic_energy_and_motion": "Ni 73%, In 26%"}, {"frequency_cm-1": 187, "symmetry": "B3g", "allowed_in": "Raman", "gruneisen_parameter": 1.81, "slope_cm-1_per_GPa": 6.0, "kinetic_energy_and_motion": "Ni 85%"}, {"frequency_cm-1": 196, "symmetry": "B2u", "allowed_in": "infrared", "gruneisen_parameter": 1.51, "slope_cm-1_per_GPa": 5.3, "kinetic_energy_and_motion": "Ni 75%, In 25%"}, {"frequency_cm-1": 204, "symmetry": "Ag", "allowed_in": "Raman", "gruneisen_parameter": 1.58, "slope_cm-1_per_GPa": 5.7, "kinetic_energy_and_motion": "Ni 63%, In 37%"}], "bulk_modulus_GPa": 56, "percent_change_of_axes_for_1_percent_of_volume": {"a": 0.26, "b": 0.38, "c": 0.35}}, "structure": {"cell": {"a": 4.488, "b": 17.168, "c": 7.316}, "sites": [["Sr", "4c", 0, 0.3797, 0.25], ["Ni", "4c", 0, 0.7256, 0.25], ["In", "4a", 0, 0, 0], ["In", "4c", 0, 0.5769, 0.25], ["In", "8f", 0, 0.1906, 0.0502]], "relaxed_in": "r²SCAN", "starting_structure": "a calculated one from the Materials Project"}, "ground_state": {"method": "r²SCAN", "program": "dft", "energy_above_hull_meV_per_atom": 16, "magnetic_order": "none"}, "notes_on_the_results": {"notes": ["If it's really a metal, free electrons largely hide the infrared lines.", "A separate calculation of its harmonic spectrum, by frozen waves, found no imaginary mode at its own wavevectors."]}, "run_times": {"this_property": ["r²SCAN relaxation in a fixed cell, 6 runs (12 atoms, 360 k-points): from 15 s (1 step) to 35 s (3 steps) on 16 vCPUs, summing to 2.7 min.", "r²SCAN DFPT Γ-point phonons with their ground state, 3 runs (12 atoms, 360 k-points): 46 to 57 min each on 16 vCPUs (AMD EPYC), summing to 2.6 h.", "Together these used 42 vCPU-hours."]}}